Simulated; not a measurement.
{"formula": "Sr5Ca3Te8", "space_group": "R-3m", "property": "band gap", "method": {"name": "HSE06, without phonons or spin–orbit coupling, but for the values that name the coupling", "program": "dft", "known_error": "In our tests on 150 semiconductors to which it gave 1 to 4 eV, HSE06 missed the measured gap by 0.3 eV on average, and was up to about 1 eV too narrow in ionic ones."}, "notes": ["The change that spin–orbit coupling makes to the gap is from HSE06 made self-consistent with it.", "In our tests on 16 gaps under 4 eV, HSE06 with the coupling was 0.2 eV narrower than measured on average, and it can be 1 eV narrower in an ionic crystal."], "structure": {"cell": {"a": 9.26, "c": 22.692}, "sites": [["Sr", "3a", 0, 0, 0], ["Sr", "3b", 0, 0, 0.5], ["Sr", "9d", 0.5, 0, 0.5], ["Ca", "9e", 0.5, 0, 0], ["Te", "6c", 0, 0, 0.2542], ["Te", "18h", 0.1638, 0.8362, 0.5862]], "relaxed_in": "r²SCAN+rVV10", "starting_structure": "a calculated one from the Alexandria database"}, "values": {"band_gap_eV": 2.36, "gap_type": "direct", "valence_top_at": "Γ", "conduction_bottom_at": "Γ", "least_direct_gap_eV": 2.36, "band_gap_with_spin_orbit_eV": 2.06, "least_direct_gap_with_spin_orbit_eV": 2.06}, "ground_state": {"method": "r²SCAN+rVV10", "program": "dft", "energy_above_hull_meV_per_atom": 9, "band_gap_eV": 1.99, "band_gap_with_spin_orbit_eV": 1.72, "magnetic_order": "none"}, "run_times": {"this_property": ["HSE06 single point, 2 runs (16 atoms): 12 s (9 k-points) and 18 s (16 k-points) on 16 vCPUs (AMD EPYC).", "HSE06+SOC single point (16 atoms, 9 k-points): 76 s on 16 vCPUs (AMD EPYC).", "Together these used 28 vCPU-minutes."]}}